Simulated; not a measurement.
{"formula": "Hf3Ru5B2", "space_group": "P4/mbm", "property": "Mössbauer parameters", "of": {"nucleus": "99Ru"}, "method": {"name": "r²SCAN", "program": "dft", "known_error": "In our tests its isomer shifts missed 11 measured ones by 0.06 mm/s on average, of a range of 1.9."}, "notes": ["The parameters are for atoms at rest. Velocities are for the γ ray of 89.4 keV. The coupling is eQVzz, for the excited level's tabulated quadrupole moment Q of +231 mb (Stone, IAEA, INDC(NDS)-0833, 2021). A site's number counts its element's sites in the structure's order.", "The isomer shift is against Ru metal, from the density at the nucleus by a straight line that is fitted to the measured shifts of 11 sites. Four of those are complex ions, which we calculated in salts of our own choice. We haven't compared this nucleus's calculated couplings with measured ones.", "Spin–orbit coupling is left out, which can move the gradients at and beside Hf. In our tests it moved some heavy elements' by next to nothing, and Bi's in Bi₂Se₃ by over half."], "values": {"sites": {"Ru1": {"isomer_shift_mm_per_s": -0.14, "quadrupole_coupling_mm_per_s": -0.68, "Vzz_1e21_V_per_m2": -8.73, "asymmetry": 0.27, "Vzz_axis": "at right angles to c"}, "Ru2": {"isomer_shift_mm_per_s": -0.18, "quadrupole_coupling_mm_per_s": 0.12, "Vzz_1e21_V_per_m2": 1.5, "asymmetry": 0.57, "Vzz_axis": "along c"}}, "mean_isomer_shift_mm_per_s": -0.17}, "structure": {"cell": {"a": 9.45, "c": 3.111}, "sites": [["Hf", "2a", 0, 0, 0], ["Hf", "4g", 0.1754, 0.6754, 0], ["Ru", "2c", 0, 0.5, 0.5], ["Ru", "8j", 0.0724, 0.2205, 0.5], ["B", "4g", 0.3783, 0.8783, 0]], "relaxed_in": "r²SCAN", "starting_structure": "a guess, made by putting other elements into another crystal's structure, and relaxing or resizing it with learned potentials"}, "ground_state": {"method": "r²SCAN", "program": "dft", "energy_above_hull_meV_per_atom": 0, "magnetic_order": "none"}, "notes_on_the_results": {"notes": ["By Löwdin's projections, Ru1's d orbitals hold 7.28 electrons, and dxy + dx²−y² − (dxz + dyz)/2 − dz² is +0.13, with z along the axis of Vzz; Ru2's d orbitals hold 7.34 electrons, and dxy + dx²−y² − (dxz + dyz)/2 − dz² is +0.02, with z along the axis of Vzz. These counts move charge from anions to cations, so they compare only between sites with like neighbours, and to about 0.03 electron. A positive imbalance makes Vzz more positive, but uneven p orbitals, which aren't counted, often outweigh it."]}, "run_times": {"this_property": ["r²SCAN single point with electric field gradients, 2 runs (20 atoms): 36 s (324 k-points) and 51 s (650 k-points) on 16 vCPUs (Intel Xeon).", "r²SCAN single point (20 atoms, 324 k-points): 41 s on 16 vCPUs (Intel Xeon).", "Together these used 34 vCPU-minutes."]}}